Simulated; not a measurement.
{"what": "the O 1s and In 3d XPS lines at a defect", "defect": "a vacancy of O", "passivant": "2 H", "place": "6.7 Å into the amorphous In₃GaZn₂O₈ from interface 2, amorphous In₃GaZn₂O₈ over amorphous Al₂O₃", "stack": "amorphous Al₂O₃ on amorphous In₃GaZn₂O₈", "series": ["XPS lines: the passivants of one O vacancy (at O75, a vacancy of O) in a stack of amorphous Al₂O₃ on amorphous In₃GaZn₂O₈, by the passivant", "XPS lines: 2 H at the O vacancy of amorphous In₃GaZn₂O₈ in a stack of amorphous Al₂O₃ on amorphous In₃GaZn₂O₈, by its depth at interface 1, amorphous In₃GaZn₂O₈ under amorphous Al₂O₃"], "model": "The clean cell has 270 atoms and is 11.0 × 11.0 Å in the plane. It repeats 15 Å of amorphous In₃GaZn₂O₈ and 12 Å of amorphous Al₂O₃, with no vacuum. The periodic stack has 15 Å of amorphous In₃GaZn₂O₈ and 12 Å of amorphous Al₂O₃, with two abrupt interfaces and no hydrogen. Both glasses were melted and quenched together, with walls to keep their cations from mixing, on the learned potential NEP89, and then annealed on the learned potential PET-MAD, while a restraint kept the layers from polarising along the normal. This one was chosen from 8 that r²SCAN relaxed, by their energies, gaps, built-in fields and odd coordinations. It was quenched as InGaZnO₄, and In then replaced half of the Ga, evenly in depth and on the sites with more neighbours. r²SCAN aged it by keeping whichever of 882 local disturbances lowered it, and relaxed its atoms and its period at a fixed area. The glass rearranged on that replacement, with atoms moving by up to 2.1 Å, so a site may have other neighbours than in the InGaZnO₄ stack. It is one model of many possible local structures.", "method": "XPS binding energies by ΔSCF in VASP 6.6.1, with plane waves to 420 eV and PAW potentials, in the screened hybrid HSE06, the meta-GGA r²SCAN and the GGA PBEsol, each self-consistent. A binding energy is the total energy with one core electron taken from one atom, less the ground state's, with the atoms held. The valence electrons relax about the hole. The hole is spherical and has no spin, and the other core electrons are frozen, so there are no multiplets, spin–orbit splittings, satellites or widths. The structures were relaxed beforehand in our DFT code's HSE06. The runs have the one k-point (¼, ¼, ¼). The electron leaves the cell, and the hole's periodic images are removed by this study's own solution of Komsa and Pasquarello's model, with the layers' calculated optical permittivities. That leaves a lone hole at its nearest interface, with the thick layer on each side going on for ever, and with any layer of under 8.5 Å between them as it is. No layer has free carriers. The defect has the lowest form that a search found near its site, from starts that were built by rule or proposed by learned potentials. It's named as it was built, and its bonds show what it became. Only a few of the added and near atoms have a hole. Most near ones were picked for a bond to an added atom or for the largest change of their potential in our DFT code, so they aren't typical. Each charge has the spin that a search for lower electronic states found in our DFT code, and keeps it with the hole. Of the charges that stayed at the defect, those given are up to three that HSE06 has lowest as the Fermi level crosses the upper half of the gap of amorphous In₃GaZn₂O₈, with the one at its top, and the neutral one of a bare O vacancy. None under −4 was tried, and those over +4 only for some impurities and added protons. The defect's own images are removed by that model too, with static permittivities, and its cell is lined up with the clean stack at the far atoms. The PAW files are Al_GW, Ga_d, H, In_d, O and Zn. VASP's warning from BRMIX comes once, as a charged cell's run starts from neutral atoms' densities, and is harmless there. Where mixing didn't settle, a run went on by direct minimisation, and any error from FEXCP is that first try's.", "known_errors": "Against measurements, this study's HSE06 values (r²SCAN's at metals) were off on average by 0.32 eV (28.4%) in 55 shifts of atoms at interfaces or defects (with the right sign in 50 of the 51 of 0.3 eV or more), 0.33 eV (12.1%) in 16 shifts between layers (with the right sign in 16 of the 16 of 0.3 eV or more) and 0.42 eV (42% of a typical shift of 1 eV) in 38 lines counted from another element's or from a metal's Fermi level. Our marks are 25% with nine right signs in ten for each of the first two groups, and 0.5 eV for the third. By those, the first misses. Without GeO₂'s values, whose miss led us to change Ge's PAW file, the first group was 0.29 eV (26.6%) off, and the first misses. 49 more measured values have no calculated one. A measured peak's assignment to a bonding is itself often inferred, and some were measured on another shell, as Ga's and Ge's 3d. Of the shifts in the first two groups, O's 12 were 0.50 eV (32.1%) off; In's 2 were 0.20 eV (41%) off, too small. As a test of the frozen core, HSE06's shifts between gas molecules were set against all-electron ΔSCF in PySCF: O 1s was, on average over 15 shifts, 0.02 eV (1%) off; In 3d was, in one shift, within 0.01 eV (1%). In r²SCAN, a cell of twice the area moved six shifts in three clean stacks by up to 0.04 eV (4% of a shift of 1 eV), and a 4 × 4 mesh of k-points by up to 0.01. A shift between two layers includes this model's interface dipole. Its error can only be judged from the band offsets, which have the functional's own error too. Over this study's defects the size checks average 0.02, 0.03 and 0.07 eV at charges 0, ±1 and ±2 (about 9, 3 and 6% of the initial-state changes), though far-reaching forms have none. At ±3 and ±4, where few have one, the correction for the defect's images averages 0.4 eV (25%). No higher charge has one, so those are the least sure. ", "notes": ["With the defect in charge +4, the defect has rebonded, and left the site at which it was built; the passivant has left the vacancy's neighbours, and bonds only to O261 and O245; 22 bonds beyond the defect's own atoms have formed or broken, so the changes include a rearrangement of the stack. ", "Its lines weren't calculated."], "conventions": "A shift is positive where the binding energy is higher, and counts from a layer's mean line in the clean stack: O 1s and In 3d from that of the amorphous In₃GaZn₂O₈ and O 1s from that of the amorphous Al₂O₃. A mean line is that of the layer's regular inner atoms, with their mean initial state and the mean screening of up to three of them. A shift's initial-state part is that of the core's Kohn–Sham level in the ground state, and its final-state part is the rest, which comes from how the hole is screened. Where both layers have an element, each atom's shift counts from the layer in which it lies. No shift between the two layers is given, since this model's interface dipole is probably far from a real stack's. Each binding energy is calculated as a difference from the same line in a gas, and put on an absolute scale by the measured O 1s at 539.9 eV in H₂O (as given in Huang, J. Chem. Theory Comput., 20, 7990, 2024). A shift uses no measured value. The valence edge of amorphous In₃GaZn₂O₈ is its bulk's, at the layer's middle in the clean stack, in each functional's own bands, and a crystal's includes spin–orbit coupling. Its distance from this cell's last filled level is our DFT code's, with r²SCAN's for PBEsol. A measurement from the Fermi level is higher by that level's height over the edge. An IAO charge is an atom's charge in our DFT code's intrinsic atomic orbitals, in HSE06, without the hole. Atoms keep their numbers in the clean stack. A depth counts from the plane that divides two layers, which an interface's own atoms can lie on either side of. Interface 1 is amorphous In₃GaZn₂O₈ under amorphous Al₂O₃. Interface 2 is amorphous In₃GaZn₂O₈ over amorphous Al₂O₃. Added atoms follow the last. A change is an atom's binding energy with the defect, less its own in the clean stack. Places in Å count from the defect's centre, with z across the layers. In the model of the images the defect is three Gaussian charges of either sign, at that centre and 4 Å above and below it, which add up to its own and are fitted to the far atoms' levels.", "mean_lines_of_the_clean_stack": [{"line": "In 3d", "layer": "amorphous In₃GaZn₂O₈", "inner_atoms": 18, "of_which_a_hole_counts_in_the_mean": 3, "shift_eV": "the zero", "In 3d binding energy from the valence edge of amorphous In₃GaZn₂O₈, less that of gaseous InCl₃ from the vacuum, eV": {"HSE06": -11.09, "r²SCAN": -10.31, "PBEsol": -10.1}, "standard_deviation_of_their_initial_state_shifts_in_PBEsol_eV": 0.25, "slope_of_the_layer's_initial_state_shifts_along_z_in_PBEsol_eV_per_nm": 0.07, "part of the line that is screening by the other layers, in the continuum model, eV": 0.03}, {"line": "O 1s", "layer": "amorphous In₃GaZn₂O₈", "inner_atoms": 47, "of_which_a_hole_counts_in_the_mean": 3, "shift_eV": "the zero", "O 1s binding energy from the valence edge of amorphous In₃GaZn₂O₈, eV": {"HSE06": 527.79, "r²SCAN": 528.61, "PBEsol": 528.94}, "standard_deviation_of_their_initial_state_shifts_in_PBEsol_eV": 0.36, "slope_of_the_layer's_initial_state_shifts_along_z_in_PBEsol_eV_per_nm": 0.07, "part of the line that is screening by the other layers, in the continuum model, eV": 0.03}, {"line": "O 1s", "layer": "amorphous Al₂O₃", "inner_atoms": 37, "of_which_a_hole_counts_in_the_mean": 3, "shift_eV": "the zero", "standard_deviation_of_their_initial_state_shifts_in_PBEsol_eV": 0.4, "slope_of_the_layer's_initial_state_shifts_along_z_in_PBEsol_eV_per_nm": 0.36, "part of the line that is screening by the other layers, in the continuum model, eV": -0.06}], "the_same_atoms_in_the_clean_stack": [{"atom": "O261", "place": "6.2 Å into the amorphous In₃GaZn₂O₈ from interface 1", "bonds_angstrom": {"In39": 2.059, "In29": 2.118, "In37": 2.129, "In36": 2.338}, "iao_charge": -0.82, "O 1s shift, eV": {"HSE06": -0.02, "r²SCAN": -0.03, "PBEsol": -0.04}, "parts_of_PBEsol's_shift_eV": {"initial_state": -0.02, "final_state": -0.02}}, {"atom": "O245", "place": "5.7 Å into the amorphous In₃GaZn₂O₈ from interface 1", "bonds_angstrom": {"Zn43": 2.0, "In36": 2.109, "In13": 2.127, "In29": 2.221}, "iao_charge": -0.92, "O 1s shift, eV": {"HSE06": -0.26, "r²SCAN": -0.24, "PBEsol": -0.21}, "parts_of_PBEsol's_shift_eV": {"initial_state": -0.21, "final_state": 0.0}}, {"atom": "In37", "place": "6.5 Å into the amorphous In₃GaZn₂O₈ from interface 2", "bonds_angstrom": {"O242": 2.019, "O203": 2.102, "O100": 2.114, "O261": 2.129, "O75": 2.184}, "iao_charge": 1.18, "In 3d shift, eV": {"HSE06": -0.38, "r²SCAN": -0.36, "PBEsol": -0.31}, "parts_of_PBEsol's_shift_eV": {"initial_state": -0.32, "final_state": 0.01}}], "with_the_defect": [{"net_spin_moment_mu_B": 0, "place": "6.8 Å into the amorphous In₃GaZn₂O₈ from interface 1", "new_bonds_angstrom": {"In13–O78": 2.14, "Ga18–O193": 1.97, "In26–O214": 2.36, "In29–O203": 2.49, "In34–O256": 2.29, "In36–O242": 2.2, "In36–O243": 2.29, "In37–O68": 2.1, "In39–O117": 2.23, "Zn43–O104": 2.12, "Zn52–O126": 2.12, "Zn57–O100": 2.09, "Zn57–O127": 2.07, "Al170–O222": 2.18, "O245–H272": 0.98, "O261–H271": 1.0}, "broken_bonds_angstrom": {"In13–O245": 3.37, "Ga18–O78": 2.83, "Ga20–O67": 3.09, "In25–O117": 2.6, "In34–O243": 4.08, "In36–O261": 3.36, "Zn45–O100": 2.34, "Zn52–O265": 2.99, "Zn57–O68": 3.3, "Zn58–O256": 2.51, "O97–Al187": 2.56, "Al165–O222": 2.78}, "atoms_with_a_hole": [{"atom": "O261", "which": "bonded to the added H", "place": "5.8 Å into the amorphous In₃GaZn₂O₈ from interface 1", "bonds_angstrom": {"H271": 0.998, "In37": 2.227, "In39": 2.26, "In29": 2.328}, "iao_charge": -0.74, "O 1s shift, eV": {"HSE06": 1.98, "r²SCAN": 1.95, "PBEsol": 1.73}, "parts_of_PBEsol's_shift_eV": {"initial_state": 1.29, "final_state": 0.44}, "change_eV": {"HSE06": 2.0, "r²SCAN": 1.98, "PBEsol": 1.77}, "parts_of_PBEsol's_change_eV": {"initial_state": 1.31, "final_state": 0.46}}, {"atom": "O245", "which": "bonded to the added H", "place": "6.2 Å into the amorphous In₃GaZn₂O₈ from interface 1", "bonds_angstrom": {"H272": 0.984, "In36": 2.114, "Zn43": 2.182, "In29": 2.257}, "iao_charge": -0.81, "O 1s shift, eV": {"HSE06": 2.59, "r²SCAN": 2.55, "PBEsol": 2.3}, "parts_of_PBEsol's_shift_eV": {"initial_state": 1.76, "final_state": 0.54}, "change_eV": {"HSE06": 2.85, "r²SCAN": 2.79, "PBEsol": 2.51}, "parts_of_PBEsol's_change_eV": {"initial_state": 1.97, "final_state": 0.54}}, {"atom": "In37", "which": "2.5 Å from the defect's centre", "place": "7.0 Å into the amorphous In₃GaZn₂O₈ from interface 2", "bonds_angstrom": {"O203": 2.076, "O242": 2.102, "O68": 2.104, "O261": 2.227, "O100": 2.238}, "iao_charge": 1.19, "In 3d shift, eV": {"HSE06": 1.29, "r²SCAN": 1.23, "PBEsol": 1.12}, "parts_of_PBEsol's_shift_eV": {"initial_state": 1.15, "final_state": -0.03}, "change_eV": {"HSE06": 1.67, "r²SCAN": 1.59, "PBEsol": 1.43}, "parts_of_PBEsol's_change_eV": {"initial_state": 1.46, "final_state": -0.03}}], "near_atoms_angstrom": {"O245": [-1.2, 0.35, 0.62], "In36": [0.33, 1.8, 0.82], "In29": [-0.99, -1.78, -0.09], "O261": [1.08, -1.48, 0.93], "H272": [-2.02, 0.66, 0.18], "O242": [2.1, 1.14, -0.3], "In37": [2.2, -0.87, -0.89], "O64": [-1.53, -0.8, -1.94], "In17": [-1.47, 1.28, -2.13], "O243": [-0.3, 2.67, -1.2], "H271": [1.53, -2.37, 0.92], "Zn43": [-1.62, 0.14, 2.75], "O95": [-3.29, 1.01, -0.9], "In39": [1.81, -0.91, 3.0], "O110": [-0.54, -3.81, 0.22], "Zn60": [-3.53, -0.83, -1.58], "In21": [1.05, -4.19, -1.11], "In33": [1.34, 3.79, -1.96], "O72": [2.61, -3.54, 0.85], "In13": [-4.31, 1.58, 1.08], "Ga2": [2.65, -4.26, 2.57]}, "PBEsol's initial-state changes of the near atoms' lines, with no hole, eV": {"O245 1s": 1.97, "In36 3d": 1.16, "In29 3d": 1.27, "O261 1s": 1.31, "O242 1s": 2.19, "In37 3d": 1.46, "O64 1s": 1.08, "In17 3d": 1.13, "O243 1s": 1.57, "Zn43 2p": 0.97, "O95 1s": 1.05, "In39 3d": 0.58, "O110 1s": 0.77, "Zn60 2p": 0.87, "In21 3d": 0.58, "In33 3d": 0.77, "O72 1s": 0.13, "In13 3d": 0.83, "Ga2 2p": 0.41}}], "agreement_of_the_functionals_on_the_changes": {"margin": 0.1, "all methods": {"on_each_atom's_sign": {"agree": 3, "disagree": 0}, "on_each_pair's_order": {"agree": 3, "disagree": 0}}, "r²SCAN against HSE06": {"on_each_atom's_sign": {"agree": 3, "disagree": 0}, "on_each_pair's_order": {"agree": 3, "disagree": 0}, "mean_difference": -0.0533, "mean_absolute_difference_as_percent_of_the_mean_size": 2.5, "mean_absolute_difference_in_changes_between_atoms_as_percent_of_their_mean_size": 5.1}, "PBEsol against HSE06": {"on_each_atom's_sign": {"agree": 3, "disagree": 0}, "on_each_pair's_order": {"agree": 3, "disagree": 0}, "mean_difference": -0.27, "mean_absolute_difference_as_percent_of_the_mean_size": 12.4, "mean_absolute_difference_in_changes_between_atoms_as_percent_of_their_mean_size": 9.3}}, "median minutes for one hole on 32 CPUs, with each functional starting from the last one's orbitals": {"PBEsol": 6.6, "r²SCAN": 6.0, "HSE06": 56.4}, "run_times": ["single points of the ground state in VASP, in PBEsol, then r²SCAN, then HSE06, 2 runs (270 to 271 atoms): 4,501 to 5,388 s each on 32 vCPUs (AMD EPYC, Intel Xeon).", "single points with a core hole in VASP, in PBEsol, then r²SCAN, then HSE06, 15 runs (270 to 271 atoms): 2,311 to 5,342 s each on 32 vCPUs (AMD EPYC, Intel Xeon)."]}